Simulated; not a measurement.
{"formula": "Sr3CoN3", "space_group": "P6_3/m", "property": "altermagnetism and spin splitting", "method": {"name": "r²SCAN", "program": "dft", "known_error": "Its classing of a given order agreed with a second analysis for all 137 antiferromagnets in our tests, so it is as sure as the calculated order and structure."}, "notes": ["These values belong to the calculated collinear order, which may well not be the real one, and another order would have others.", "The remaining notes are on the crystal's structure and ground state.", "r²SCAN can choose the wrong magnetic order, or give one to a crystal that really has none."], "caution": "The crystal's structure or ground state is in some doubt; see the notes after the results.", "structure": {"cell": {"a": 7.611, "c": 5.277}, "sites": [["Sr", "6h", 0.3649, 0.0777, 0.25], ["Co", "2c", "1/3", "2/3", 0.25], ["N", "6h", 0.1097, 0.6941, 0.25]], "relaxed_in": "r²SCAN", "starting_structure": "a calculated one from the Materials Project"}, "values": {"is_altermagnet": false, "largest_spin_moment_within_a_sphere_μB": 2.19}, "ground_state": {"method": "r²SCAN", "program": "dft", "energy_above_hull_meV_per_atom": 0, "magnetic_order": "antiferromagnetic", "kind_of_order_is_decided_in_this_method": false}, "notes_on_the_results": {"notes": ["In the calculated order, spins are opposed in 1/3 of the Co–Co pairs at 5.13 Å and in none at 5.28 Å. The real crystal's pattern can be another.", "It isn't an altermagnet, since a translation takes one spin's atoms to the other's, which makes the two spins' bands the same at every k-point. None of the orders that were searched is one.", "The remaining notes are on the crystal's structure and ground state.", "The magnetic order is undecided, since the states that were compared may fill their orbitals differently.", "Calculated moments can open a gap as narrow as this crystal's in one that is really a metal, as r²SCAN's do in TaSe₂, though a real gap may also be wider."]}}